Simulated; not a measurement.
{"formula": "NiCu5Ge2", "space_group": "Pbam", "property": "orbital make-up of the electronic states", "method": {"name": "r²SCAN, with Löwdin's projections of the states", "program": "our DFT code", "known_error": "In our tests on 61 crystals, our DFT code and VASP agreed within 0.05 eV on a centre and 1 point on a share nine times in ten, but another choice of orbitals often changes a share by 10 to 60% of itself, and typically moves a centre by 0.1 eV, or by 0.3 for an early metal's d and 0.7 for a metal's p."}, "notes": ["Our DFT code projects the states on free atoms' orbitals, made orthogonal by Löwdin's method, and our own script averages over energy, so counts and shares are approximate.", "A shell's centre is the mean energy of the middle 80% of its filled states, over all its element's atoms, and its marks are the means around their 10% and 90% points. Its count includes its share of the bonds, so a formally empty shell has one too.", "Energies are from the Fermi level, and states are counted down to −12 eV, or −17 for Ge 4s and Ge 4p. A shell may have gaps between its marks, so its centre is a mean and needn't be a level. Weight in a distant band can pull a mark far out, and the centre too.", "Densities of states are of both spins, and are converged to about 5%, except beside narrow peaks and in dips. Those at the Fermi level are averaged over about 0.1 eV, so beside a steep edge they take in its tail.", "The rest of the states lies in shells that aren't named, such as most elements' outer s, or in no orbital, as between the atoms. Most metals' empty p shells aren't projected on, so their neighbours' counts and shares take in part of that weight."], "values": {"filled_shells": {"Ni 3d": {"electrons_per_atom": 8.9, "centre_eV": -1.91, "lower_mark_eV": -4.0, "upper_mark_eV": -0.8}, "Cu 3d": {"electrons_per_atom": 9.7, "centre_eV": -3.41, "lower_mark_eV": -4.8, "upper_mark_eV": -2.1}, "Ge 4s": {"electrons_per_atom": 1.6, "centre_eV": -9.31, "lower_mark_eV": -11.7, "upper_mark_eV": -2.3}, "Ge 4p": {"electrons_per_atom": 3.3, "centre_eV": -4.42, "lower_mark_eV": -7.4, "upper_mark_eV": -0.6}}, "states_at_the_fermi_level_per_eV_per_atom": 0.37, "mean_states_per_eV_per_atom_in_ranges_from_the_fermi_level": {"−1.5 to 0 eV": 0.59, "−0.3 to 0 eV": 0.44, "0 to 0.3 eV": 0.31, "0 to 1.5 eV": 0.28}, "shares_at_the_fermi_level_percent": {"Ge 4p": 34, "Cu 3d": 21, "Ni 3d": 21, "Ge 4s": 6, "the rest": 18}, "states_at_the_fermi_level_per_eV_per_atom_of_its_element": {"Ni 3d": 0.62, "Cu 3d": 0.13, "Ge 4s": 0.091, "Ge 4p": 0.5}}, "structure": {"cell": {"a": 5.179, "b": 10.381, "c": 3.603}, "sites": [["Ni", "2a", 0, 0, 0], ["Cu", "2c", 0, 0.5, 0], ["Cu", "4g", 0.0167, 0.2498, 0], ["Cu", "4h", 0.2357, 0.6286, 0.5], ["Ge", "4h", 0.2308, 0.8819, 0.5]], "relaxed_in": "r²SCAN", "starting_structure": "a calculated one from the Alexandria database"}, "ground_state": {"method": "r²SCAN", "program": "our DFT code", "energy_above_hull_meV_per_atom": 57, "magnetic_order": "none"}, "notes_on_the_results": {"notes": ["Within 1.5 eV of the Fermi level the density of states, per eV and atom and averaged over about 0.1 eV, is highest (1.73) at the lower end of that range. Within 1.5 eV of the Fermi level it is lowest (0.23) at the upper end of that range."]}, "run_times": {"this_property": ["Our DFT code, r²SCAN single point with density of states (16 atoms, 280 k-points, 1,638-point k-mesh for the density of states): 1.9 min on 16 vCPUs (Intel Xeon)."]}}